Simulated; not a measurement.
{"formula": "Ba2Ag7Zn", "space_group": "P-4m2", "property": "orbital make-up of the electronic states", "method": {"name": "r²SCAN, with Löwdin's projections of the states", "program": "our DFT code", "known_error": "In our tests on 61 crystals, our DFT code and VASP agreed within 0.05 eV on a centre and 1 point on a share nine times in ten, but another choice of orbitals often changes a share by 10 to 60% of itself, and typically moves a centre by 0.1 eV, or by 0.3 for an early metal's d and 0.7 for a metal's p."}, "notes": ["Our DFT code projects the states on free atoms' orbitals, made orthogonal by Löwdin's method, and our own script averages over energy, so counts and shares are approximate.", "A shell's centre is the mean energy of the middle 80% of its filled states, over all its element's atoms, and its marks are the means around their 10% and 90% points. Its count includes its share of the bonds, so a formally empty shell has one too.", "In our tests against measurement (in arXiv:1505.05245 and arXiv:2007.11150), r²SCAN put the d states of Zn and Cd 1.6 to 3.2 eV too high.", "Energies are from the Fermi level, and states are counted down to −12 eV, or −17 for Ba 5p and Zn 3d. A shell may have gaps between its marks, so its centre is a mean and needn't be a level. Weight in a distant band can pull a mark far out, and the centre too.", "Densities of states are of both spins, and are converged to about 5%, except beside narrow peaks and in dips. Those at the Fermi level are averaged over about 0.1 eV, so beside a steep edge they take in its tail.", "The empty d shell of Ba is projected on for the shares, and not for the counts.", "The d shell of Ba is wide enough to take in part of the neighbours' states, so its weight at the Fermi level can be too high.", "These states are calculated without spin–orbit coupling, which would split Ba 5p."], "caution": "Some of these results are doubtful; see the notes after them.", "values": {"filled_shells": {"Ba 5p": {"electrons_per_atom": 6.0, "centre_eV": -14.04, "lower_mark_eV": -14.1, "upper_mark_eV": -14.0}, "Ag 4d": {"electrons_per_atom": 9.9, "centre_eV": -4.82, "lower_mark_eV": -5.7, "upper_mark_eV": -3.7}, "Zn 3d": {"electrons_per_atom": 10.0, "centre_eV": -7.52, "lower_mark_eV": -7.6, "upper_mark_eV": -7.4}}, "states_at_the_fermi_level_per_eV_per_atom": 0.35, "mean_states_per_eV_per_atom_in_ranges_from_the_fermi_level": {"−1.5 to 0 eV": 0.31, "−0.3 to 0 eV": 0.3, "0 to 0.3 eV": 0.42, "0 to 1.5 eV": 0.56}, "shares_at_the_fermi_level_percent": {"Ba 5d": 33, "Ag 4d": 6, "the rest": 61}, "states_at_the_fermi_level_per_eV_per_atom_of_its_element": {"Ba 5d": 0.59, "Ag 4d": 0.029, "Zn 3d": 0.004}}, "structure": {"cell": {"a": 4.773, "c": 10.851}, "sites": [["Ba", "2g", 0, 0.5, 0.2494], ["Ag", "1a", 0, 0, 0], ["Ag", "1b", 0.5, 0.5, 0], ["Ag", "1c", 0.5, 0.5, 0.5], ["Ag", "2g", 0, 0.5, 0.6175], ["Ag", "2g", 0, 0.5, 0.8691], ["Zn", "1d", 0, 0, 0.5]], "relaxed_in": "r²SCAN", "starting_structure": "a calculated one from the Alexandria database"}, "ground_state": {"method": "r²SCAN", "program": "our DFT code", "energy_above_hull_meV_per_atom": 51, "magnetic_order": "none"}, "notes_on_the_results": {"notes": ["Within 1.5 eV of the Fermi level the density of states, per eV and atom and averaged over about 0.1 eV, is highest (0.77) at +1.20 eV. Within 1.5 eV of the Fermi level it is lowest (0.29) at −0.45 eV.", "The rest of the states lies in shells that aren't named, such as most elements' outer s, or in no orbital, as between the atoms. At the Fermi level it is so large that the named shells are a poor description. Most metals' empty p shells aren't projected on, so their neighbours' counts and shares take in part of that weight."]}, "run_times": {"this_property": ["Our DFT code, r²SCAN single point with density of states, 2 runs (10 atoms, 256 k-points, 1,176-point k-mesh for the density of states): 71 to 79 s each on 16 vCPUs (Intel Xeon).", "Of these, the runs added for the analysis of the shells (methods run: r²SCAN) used 19 vCPU-minutes.", "Of these, the runs added for the analysis of the Fermi level (methods run: r²SCAN) used 21 vCPU-minutes.", "A calculation may also rest on runs that weren't added for it."]}}